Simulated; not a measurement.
{"formula": "Y5RuAg2", "space_group": "Pbam", "property": "Bader charges", "method": {"name": "r²SCAN, with Bader's analysis of the density", "program": "our DFT code", "known_error": "In our tests on over 100 crystals, our DFT code's and VASP's mean charges of an element differed by 0.01 e in the median, and by about 0.3 e at most, in perchlorates, where our DFT code's match a calculation with all the electrons."}, "notes": ["A Bader charge is not an oxidation state: in a salt it's usually smaller, and in an alloy it also counts how the atoms share the space.", "Our own script averages the atoms' charges, and gives any maximum of the density on a bond between two like atoms of a non-metal or metalloid to those atoms.", "Electrons between the atoms, as in an electride, count as an atom's unless the density has a maximum there."], "structure": {"cell": {"a": 7.152, "b": 11.825, "c": 4.838}, "sites": [["Y", "2a", 0, 0, 0], ["Y", "4g", 0.1474, 0.296, 0], ["Y", "4h", 0.1778, 0.5866, 0.5], ["Ru", "2c", 0, 0.5, 0], ["Ag", "4h", 0.0806, 0.8428, 0.5]], "relaxed_in": "r²SCAN", "starting_structure": "a calculated one from the Alexandria database"}, "values": {"mean_charges_e": {"Y": 1.4, "Ru": -2.92, "Ag": -2.03}, "mean_basin_volumes_Å3": {"Y": 18.8, "Ru": 39.0, "Ag": 35.9}}, "ground_state": {"method": "r²SCAN", "program": "our DFT code", "energy_above_hull_meV_per_atom": 31, "magnetic_order": "none"}, "run_times": {"this_property": ["Our DFT code, r²SCAN single point with Bader charges (16 atoms, 210 k-points): 23 s on 16 vCPUs (Intel Xeon)."]}}